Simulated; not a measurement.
{"formula": "Tl3TbBi2S6", "space_group": "C2/m", "property": "relaxed structure and formation energy", "method": {"name": "r²SCAN+rVV10", "program": "Our DFT code, and our DFT code for spin–orbit coupling"}, "notes": ["A learned potential took the relaxation's first steps, and DFT finished it. No distortion of lower symmetry was looked for, except any that an order of spins or orbitals brings, so the crystal may be unstable against one.", "The values with spin–orbit coupling rest on a further run, with no atom moved. All the others leave it out. In our tests on four compounds of Pb, formation energies lay 0.12 eV per atom below measured enthalpies on average without the coupling, and 0.03 below with it.", "The hull is built from a list of measured and predicted phases of these elements, in the same method. Most of those were relaxed by a learned potential and then loosely by DFT, which in a few left the potential's cell as it was.", "A label such as Tl1 counts that element's sites, in the structure's order.", "Our list of phases has no other structure of this formula, so none was compared.", "Tb is calculated as trivalent, with its 4f electrons held in the core, so their moment and levels are left out. Its PAW file is pslibrary's, regenerated with an added f projector that was set by agreement with VASP.", "Without spin–orbit coupling, the gap in r²SCAN+rVV10 of a compound of Pb, Bi or Po can be far wider than the real one, as it is in PbTe and Bi₂Te₃.", "With spin–orbit coupling a gap in r²SCAN+rVV10 is usually too narrow, so it needn't be nearer the real one than the gap without."], "structure": {"cell": {"a": 7.052, "b": 12.215, "c": 7.747, "beta": 107.64}, "sites": [["Tl", "2a", 0, 0, 0], ["Tl", "4g", 0, 0.3329, 0], ["Tb", "2d", 0, 0.5, 0.5], ["Bi", "4h", 0, 0.1665, 0.5], ["S", "4i", 0.2427, 0, 0.7078], ["S", "8j", 0.2322, 0.3367, 0.7076]], "relaxed_in": "r²SCAN+rVV10", "before_relaxation": {"source": "a calculated one from the Alexandria database", "space_group": "C2/m", "cell": {"a": 7.139, "b": 12.365, "c": 7.83, "beta": 107.69}, "sites": [["Tl", "2a", 0, 0, 0], ["Tl", "4g", 0, 0.3328, 0], ["Tb", "2d", 0, 0.5, 0.5], ["Bi", "4h", 0, 0.1665, 0.5], ["S", "4i", 0.2423, 0, 0.7054], ["S", "8j", 0.2315, 0.3369, 0.7054]]}}, "values": {"formation_energy_eV_per_atom": -0.912, "energy_above_hull_meV_per_atom": 0, "band_gap_eV": 1.19, "gap_is_direct": false, "least_direct_gap_eV": 1.63, "density_g_per_cm3": 7.22, "volume_Å3_per_atom": 26.5, "magnetic_order_without_4f_moments": "none", "formation_energy_with_spin_orbit_eV_per_atom": -0.818, "band_gap_with_spin_orbit_eV": 0.85, "least_direct_gap_with_spin_orbit_eV": 1.26, "dimensions_of_bonding": 3, "is_polar": false, "nearest_neighbours_Å": {"Tb–S": 2.77, "Bi–S": 2.83, "Tl–S": 3.17}, "neighbours": {"Tl1": "6 S (4 at 3.18 and 2 at 3.23 Å) [TlS₆ octahedron, angles 78 to 102°]", "Tl2": "6 S (2 at 3.17, 2 at 3.18 and 2 at 3.22 Å) [TlS₆ octahedron, angles 78 to 101°]", "Tb": "6 S at 2.77 Å [TbS₆ octahedron]", "Bi": "6 S at 2.83 Å [BiS₆ octahedron, angles 85 to 93°]", "S1": "1 Tb at 2.77 Å, 2 Bi at 2.83 Å and 3 Tl (2 at 3.18 and 1 at 3.23 Å)", "S2": "1 Tb at 2.77 Å, 2 Bi at 2.83 Å and 3 Tl (1 at 3.17, 1 at 3.18 and 1 at 3.22 Å)"}, "lowest_mixture_of_other_formulas": [{"formula": "TlBiS2", "space_group": "R-3m", "share_of_atoms": 0.667, "formation_energy_eV_per_atom": -0.502, "structure_is_from": "the Materials Project"}, {"formula": "TlTbS2", "space_group": "R-3m", "share_of_atoms": 0.333, "formation_energy_eV_per_atom": -1.73, "structure_is_from": "the Materials Project"}], "energy_above_that_mixture_meV_per_atom": -1}, "notes_on_the_results": {"notes": ["Through its 6 S, each Tl shares edges with 6 Tl, 2 Tb and 4 Bi, and corners with 2 Tb and 4 Bi. Through its 6 S, Tb shares edges with 6 Tl and 6 Bi, and corners with 6 Tl. Through its 6 S, Bi shares edges with 6 Tl, 3 Tb and 3 Bi, and corners with 6 Tl.", "The formation energy is relative to hcp Tl, hcp Tb (with weak ferromagnetic 5d moments in r²SCAN+rVV10; another order or stacking of that metal may lie slightly lower), rhombohedral Bi and orthorhombic S₈.", "Formation energies here have false steps from one lanthanide to the next. The energy above the hull mostly cancels these steps. These calculations overstate the lanthanides' contraction. In our r²SCAN tests against measured cells, insulators' volumes were typically 2% too large with Pr or Nd and 1 to 2% too small with Dy to Tm, against 0.5% too large with Y, La or Lu.", "No moments survive from a start with parallel spins.", "The band gap is indirect, from the zone-boundary point k = (0, 0, 0.5) to the zone-boundary point k = (0, 1, 0). The least direct gap lies at the zone-boundary point k = (0, 1, 0). Here k is in the reciprocal axes of the conventional cell.", "The earlier builds can't add it with PAW files that hold 4f electrons in the core. The two runs' gaps are 0.85 eV with the coupling and 1.19 eV without it, and the gap that is given adds that change to the ground state's own."], "on_the_method": {"known_error": "On compounds with a large volume per atom in our tests, it missed measured formation enthalpies by 0.06 eV per atom and volumes by 1.7% on average. Its competing phases and elements may have used any of our builds. Put on one zero, their energies agreed within 0.13 meV per atom in nine of ten, but about one magnetic run in fifty ended in another state."}}, "run_times": {"relaxation_and_ground_state": ["The learned potential PET-OMat, first guess at the structure, which DFT may not use (12 atoms): 8 s on 4 vCPUs (Intel Xeon).", "Our DFT code, r²SCAN+rVV10 single point (12 atoms, 30 k-points, spin-polarised): 25 s on 4 vCPUs (Intel Xeon).", "Our DFT code, r²SCAN+rVV10 relaxation, 2 runs (12 atoms): 12 s (30 k-points, 6 steps) and 16 s (135 k-points, 4 steps) on 16 vCPUs.", "Our DFT code, r²SCAN+rVV10 single point with band energies, 2 runs (12 atoms, 30 k-points): 10 s (bands at 77 k-points) and 11 s (bands at 48 k-points) on 16 vCPUs (Intel Xeon).", "Our DFT code, r²SCAN+rVV10 single point with band energies (12 atoms, 30 k-points, bands at 10 k-points): 19 s on 4 vCPUs (Intel Xeon).", "Our DFT code, r²SCAN+rVV10 single point with band energies (12 atoms, 3×3×3 k-mesh, bands at 10 k-points): 18 s on 4 vCPUs (Intel Xeon).", "Our DFT code, r²SCAN+rVV10+SOC single point with band energies (12 atoms, 3×3×3 k-mesh, bands at 10 k-points, with a search for the band edges over many further k-points): 99 s on 4 vCPUs (Intel Xeon).", "Together these used 24 vCPU-minutes."]}}